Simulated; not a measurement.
{"formula": "Sc12Fe6Sn", "space_group": "Im-3", "property": "Mössbauer parameters", "of": {"nucleus": "119Sn"}, "method": {"name": "r²SCAN", "program": "dft", "known_error": "In our tests its isomer shifts missed 27 measured ones by 0.12 mm/s on average, and its splittings were typically a quarter off, and too large for tin(II)."}, "notes": ["The parameters are for atoms at rest. Velocities are for the γ ray of 23.87 keV.", "The hyperfine field rests on the calculated magnetic order, leaves out its orbital and dipolar parts, and isn't given as a value. At Sb in Pd₂MnSb it was 15% too large (Phys. Rev. C 13, OSTI 7362589).", "The isomer shift is against CaSnO₃ or SnO₂, from the density at the nucleus by a straight line that is fitted to the measured shifts of 27 sites. How well it ranks similar crystals hasn't been tested.", "The values leave out spin–orbit coupling.", "The remaining notes are on the crystal's structure and ground state.", "r²SCAN puts the magnetic metals Cr, Fe and Co too low in energy beside many of their compounds, so one that has been made can seem unstable, most of all where that element is among its competing phases.", "r²SCAN can give a metal moments that are too large, or that the real one lacks, and can choose the wrong order."], "structure": {"cell": {"a": 9.097}, "sites": [["Sc", "24g", 0, 0.1957, 0.2933], ["Fe", "12e", 0.1173, 0, 0.5], ["Sn", "2a", 0, 0, 0]], "relaxed_in": "r²SCAN", "starting_structure": "a calculated one from the Alexandria database"}, "values": {"sites": {"Sn": {"isomer_shift_mm_per_s": 1.61, "quadrupole_splitting_mm_per_s": 0, "contact_hyperfine_field_T": null}}}, "ground_state": {"method": "r²SCAN", "program": "dft", "energy_above_hull_meV_per_atom": 95, "magnetic_order": "ferromagnetic"}, "notes_on_the_results": {"notes": ["At Sn the calculation gives a contact hyperfine field of +8.2 T, counted as positive along the crystal's net spin moment.", "By Löwdin's projections, Sn's valence shell holds 1.44 s and 3.68 p electrons. These counts move charge from anions to cations, so they compare only between sites with like neighbours, and to about 0.03 electron. In a few test crystals an s electron was worth about +3.6 mm/s of shift, and a p electron −0.4."]}, "run_times": {"this_property": ["r²SCAN single point with electric field gradients, 2 runs (19 atoms, spin-polarised): 57 s (8×8×8 k-mesh) and 58 s (256 k-points) on 16 vCPUs (Intel Xeon).", "r²SCAN single point (19 atoms, 256 k-points, spin-polarised): 68 s on 16 vCPUs (Intel Xeon).", "Together these used 49 vCPU-minutes."]}}